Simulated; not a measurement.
{"property": "binding energies and charge levels of a defect pair", "host": "bulk hexagonal BN", "formula": "BN", "space_group": "P6_3/mmc", "defect": "C on a site of B next to an interstitial H", "symbol": "C_B–H_i", "method": "The defects' values and the gaps are calculated by DFT, and not measured. The main ones are the hybrid HSE06's, with PBE0's and r²SCAN's beside them where those were obtained. The program is the DFT code, a plane-wave PAW code, at 420 eV, with one mean-value k-point in each supercell. In every functional the cell is held at the measured lattice, and the host's sites and the distances between them are r²SCAN's. At each charge r²SCAN relaxed many starts in the small cell (sites, bonds made or broken, spins and random moves), and the best of those in the main cell. HSE06 then relaxed the best few at the charges that might be stable, with further starts where a carrier might settle on one atom. PBE0, whose gap is wider, relaxed HSE06's lowest states again. Charged cells have Kumagai and Oba's correction (Phys. Rev. B 89, 195205), by our own code, with the static permittivity. Band edges are the perfect crystal's in the same functional, a hybrid's from a coarse mesh plus r²SCAN's change to a fine one, and they aren't shifted to the measured gap. As a check of the size, r²SCAN's lowest structures were relaxed again in the large cell. There is no spin–orbit coupling, dispersion term or vibrational energy. Each run's spin is collinear and fixed. Open shells with no net spin were tried only on dangling bonds in a covalent crystal, or where some moments had turned over by themselves. Holes on separate anions were mostly tried only with parallel spins, so their net spin is undecided.", "known_error": "Against 60 measured levels of pairs, most of them in Si and none a deep one in an oxide, this method's HSE06 missed by 0.09 eV on average and by at most 0.42, so close levels or spins may be in the wrong order, and 14 of the 60 came out metastable or at or beyond a band's edge. Against 18 measured binding energies HSE06 missed by 0.21 eV on average and by at most 0.74, nearly always binding too strongly. Other functionals' values weren't checked against measurements. Levels in wide-gap oxides and nitrides are probably less sure, since they move with the share of exact exchange. The large cell moved about 95% of r²SCAN's levels and bindings by 0.09 eV or less, though it tends to move a layered host's further. Searching 61 defects again, with three times the random moves, found a lower state in HSE06 for 5 of them, by 0.2 to 0.5 eV, and at 7 of 183 stable charges.", "definitions": "The two parts are nearest neighbours of their kinds of site, and an interstitial lies beside its partner or on an atom beside it. A binding energy is the separate parts' energy less the pair's, so it's positive where they attract. At a fixed charge the parts share it in the cheapest way that their counted states allow, which may leave a hole (h⁺) or an electron (e⁻) to the crystal. At a given Fermi level each has its own stable charge, and electrons come and go at that level. A neutral defect is the lowest of its neutral state and its charged ones with their carriers given to the crystal, at the band's edge or self-trapped. Each charge has the lowest sites, shape and spin that were found for it, so a level may join states on unlike sites. Levels are thermodynamic. Stable charges, structures and unlabelled values are HSE06's. A level at or just beyond an edge is of a localised state, and may lie inside the real gap, above all where HSE06's is too narrow. Another functional's values are for the same charges, from its own valence band, and may lie outside its own gap. They're left out where no such state was obtained in it, or its lowest isn't counted. A state isn't counted if a carrier has over 30% of its weight spread on the far half of the atoms, so shallow, hydrogen-like levels are missing, and such a donor or acceptor shows as charged across the gap. Nor is one in which the host breaks down at an extreme charge, by joining its anions with more holes than the parts bring or by further atoms leaving their sites, though most that have a milder charge's shape do count, as do most pairs with v_O at +2. Such states weren't searched in full. A state's energy is its cell's less the perfect cell's, with its electrons exchanged at the valence band's top and no reservoir for its atoms. Its nearest atoms are in Å from its middle. An atom's moment is the spin in its share of the cell, which can be a neighbour's dangling bond's. A small v is a vacancy.", "notes_with_values_in_HSE06_unless_they_name_another_method": ["Some of these results are doubtful; see the notes after them."], "band_gap_eV": {"HSE06": 5.55, "PBE0": 6.3, "r2SCAN": 4.79}, "binding_energies": {"at_fixed_charge": [{"reaction": "C_B(+1) + H_i(+1) → C_B–H_i(+2)", "binding_eV": {"HSE06": -0.81, "PBE0": -0.81, "r2SCAN": -0.8, "r2SCAN_in_the_large_cell": -0.76}}, {"reaction": "C_B(+1) + H_i(-1) → C_B–H_i(0)", "binding_eV": {"HSE06": 2.63, "PBE0": 2.64, "r2SCAN": 2.52, "r2SCAN_in_the_large_cell": 2.6}}], "by_fermi_level_in_HSE06": [{"fermi_level": "the valence band's top", "reaction": "C_B(+1) + H_i(+1) → C_B–H_i(+2)", "binding_eV": {"HSE06": -0.81}}, {"fermi_level": "mid-gap", "reaction": "C_B(+1) + H_i(+1) + 2 e⁻ → C_B–H_i(0)", "binding_eV": {"HSE06": 2.09}}, {"fermi_level": "the conduction band's bottom", "reaction": "C_B(-1) + H_i(-1) → C_B–H_i(0) + 2 e⁻", "binding_eV": {"HSE06": 0.54}}], "between_neutral_defects_in_HSE06": {"binding_eV": {"HSE06": 3.78}, "with_their_carriers_in_the_crystal": []}}, "stable_charges_in_HSE06": [2, 0], "charge_transition_levels": [{"transition": "(+2/0)", "above_valence_band_eV": {"HSE06": 1.33, "PBE0": 1.7, "r2SCAN": 0.8, "r2SCAN_in_the_large_cell": 0.78}, "below_conduction_band_in_HSE06_eV": 4.22}], "levels_of_metastable_charges_between": [{"transition": "(+2/+1)", "above_valence_band_eV": {"HSE06": 2.31, "r2SCAN": 1.58}, "below_conduction_band_in_HSE06_eV": 3.24}, {"transition": "(+1/0)", "above_valence_band_eV": {"HSE06": 0.35, "r2SCAN": 0.02}, "below_conduction_band_in_HSE06_eV": 5.21}], "parts_alone": {"C_B": {"stable_charges_in_HSE06": [1, 0, -1], "charge_transition_levels": [{"transition": "(+1/0)", "above_valence_band_eV": {"HSE06": 3.63, "PBE0": 4.0, "r2SCAN": 3.06, "r2SCAN_in_the_large_cell": 2.97}, "below_conduction_band_in_HSE06_eV": 1.92}, {"transition": "(0/-1)", "above_valence_band_eV": {"HSE06": 5.39, "PBE0": 5.77, "r2SCAN": 4.78, "r2SCAN_in_the_large_cell": 4.77}, "below_conduction_band_in_HSE06_eV": 0.16}]}, "H_i": {"stable_charges_in_HSE06": [1, -1], "charge_transition_levels": [{"transition": "(+1/-1)", "above_valence_band_eV": {"HSE06": 3.05, "PBE0": 3.42, "r2SCAN": 2.46, "r2SCAN_in_the_large_cell": 2.46}, "below_conduction_band_in_HSE06_eV": 2.5}], "levels_of_metastable_charges_between": [{"transition": "(+1/0)", "above_valence_band_eV": {"HSE06": 3.61, "PBE0": 4.0, "r2SCAN": 2.9, "r2SCAN_in_the_large_cell": 2.89}, "below_conduction_band_in_HSE06_eV": 1.94}, {"transition": "(0/-1)", "above_valence_band_eV": {"HSE06": 2.48, "PBE0": 2.85, "r2SCAN": 2.02, "r2SCAN_in_the_large_cell": 2.03}, "below_conduction_band_in_HSE06_eV": 3.07}]}}, "states": [{"method": "HSE06", "charge": 2, "stable_for_fermi_levels_eV": [0.0, 1.33], "net_spin_μB": 0, "structure": "One C lies on a 3-fold site of B, with 3 N at 1.37 Å. One H lies between the sites, with 1 N at 1.03 Å. Those two atoms are 2.18 Å apart.", "energy_eV": {"HSE06": -110.013}, "of_which_Kumagai_Oba_correction_eV": 1.407, "nearest_atoms": ["C 0.00 0.01 1.09", "H 0.00 -0.01 -1.09", "N 0.00 -0.01 -2.12", "N 0.00 1.37 1.06", "N 1.18 -0.68 1.06", "N -1.18 -0.68 1.06", "B -1.32 -0.77 -2.35", "B 1.31 -0.77 -2.35", "B 0.00 1.51 -2.35"]}, {"method": "HSE06", "charge": 1, "stable_for_fermi_levels_eV": null, "net_spin_μB": 1, "structure": "One H lies between the sites, with 1 C at 1.20 Å and 4 N at 1.80 to 2.03 Å. One C lies on a 3-fold site of B, with 1 H at 1.20 Å and 3 N at 1.43 Å. Those two atoms are 1.20 Å apart. Its largest moments, in μB, are 0.17 on H, 0.16 on N, 0.16 on N, 0.16 on N and 0.10 on N.", "energy_eV": {"HSE06": -107.706}, "of_which_Kumagai_Oba_correction_eV": 0.355}, {"method": "HSE06", "charge": 0, "stable_for_fermi_levels_eV": [1.33, 5.55], "net_spin_μB": 0, "structure": "One H lies between the sites, with 1 C at 1.08 Å and 4 N at 2.04 to 2.13 Å. One C lies 0.32 Å from a 3-fold site of B, with 1 H at 1.08 Å and 3 N at 1.47 Å. Those two atoms are 1.08 Å apart.", "energy_eV": {"HSE06": -107.36}, "of_which_Kumagai_Oba_correction_eV": 0, "nearest_atoms": ["H 0.00 0.00 -0.54", "C 0.00 0.00 0.54", "N 1.23 0.71 0.93", "N 0.00 -1.42 0.93", "N -1.23 0.71 0.93"]}], "search": {"charges_tried": [-2, -1, 0, 1, 2, 3, 4], "r2SCAN_relaxations_in_the_small_cell": 240, "r2SCAN_relaxations_in_the_main_cell": 22, "HSE06_relaxations": 4}, "host_crystal": {"lattice": "measured (Wyckoff, Crystal Structures, volume 1, 1963), with the atoms relaxed in r²SCAN", "primitive_cell_Å": ["2.5040 0.0000 0.0000", "-1.2520 2.1685 0.0000", "0.0000 0.0000 6.6610"], "atoms_Å": ["B 0.0000 1.4457 1.6652", "B 1.2520 0.7228 4.9958", "N 0.0000 1.4457 4.9958", "N 1.2520 0.7228 1.6652"], "static_permittivity_in_r2SCAN_xx_yy_zz": [6.2, 6.2, 3.1], "supercells": {"small": {"atoms": 96, "nearest_image_Å": 10}, "main": {"atoms": 168, "nearest_image_Å": 12.8, "matrix": [[-2, 3, -1], [-2, 3, 1], [5, 3, -1]], "k_point": [0.23, 0.27, 0.25]}, "large": {"atoms": 344, "nearest_image_Å": 15.9}}}, "notes_on_the_results": {"notes_with_values_in_HSE06_unless_they_name_another_method": ["No state of C_B(-2) was found, as each relaxation that ended had changed it into other defects or distorted the whole cell.", "No state of H_i(-2) was found, as each relaxation that ended had changed it into other defects or distorted the whole cell."]}, "run_times": ["search of many r²SCAN relaxations, four at a time, in the small cell, 12 runs (96 to 97 atoms): 58 to 988 s each on 16 vCPUs (AMD EPYC, Intel Xeon).", "r²SCAN relaxation, in the main cell, 23 runs: 27 to 152 s each on 8 vCPUs (AMD EPYC, Intel Xeon).", "HSE06 band edges, in the primitive cell (4 atoms): 6 s on 32 vCPUs (AMD EPYC).", "r²SCAN band edges, in the primitive cell, 2 runs (4 atoms): 7 s each on 32 vCPUs (AMD EPYC).", "HSE06 relaxation, in the main cell, 5 runs: 5 to 10 s each on one H100.", "r²SCAN relaxation, in the large cell, 3 runs: 4 to 5 s each on one H100.", "PBE0 relaxation, in the main cell, 3 runs: 5 to 6 s each on one H100.", "PBE0 band edges, in the primitive cell (4 atoms): 7 s on 32 vCPUs (AMD EPYC)."]}